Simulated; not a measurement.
{"formula": "Rh3Pt5", "space_group": "P4/mmm", "property": "optical response and colour of a metal", "method": {"name": "r²SCAN", "program": "dft", "known_error": "In our tests on 21 metals, its reflectance near 633 nm missed the measured one by 4 percentage points in the median, but by 19 to 28 in copper, TiN and AuAl₂, and in an earlier test by 38 in VN."}, "notes": ["The spectrum is that of independent particles, without local fields or spin–orbit coupling. The free electrons' damping isn't calculated, but taken as 0.1 eV. The transitions between bands are smeared by 0.1 eV, and their lifetimes, which would smooth peaks and dips, are left out.", "A reflectance is a flat surface's at normal incidence, and the colour is that of its mirror reflection in daylight. They and ε are means over polarisations. The film is free-standing and has that mean ε, and the sunlight is AM1.5G. The sphere is far smaller than the wavelength, and a value for a range is a mean over photon energy.", "These are the figures of the magnetic order that is given, and can change much with that order. The plasma energy and colour can be far off if the moments are false. Its magnetic order, with its orbitals, has less symmetry than the structure, and so adds to any difference between polarisations. Domains, or warmth, would average that part out.", "The lowest plasmon is taken as the first energy at which ε₁ rises through zero with an ε₂ under 2, or under 5 if that zero is sharp.", "The remaining notes are on the crystal's structure and ground state.", "The magnetic orders were compared without spin–orbit coupling, which is strong on Rh, and can change which is lowest.", "r²SCAN can give a metal moments that are too large, or that the real one lacks, and can choose the wrong order."], "caution": "The crystal's structure or ground state is in some doubt; see the notes after the results.", "values": {"unscreened_plasma_energy_of_free_electrons_eV": 6.46, "least_unscreened_plasma_energy_over_polarisations_eV": 5.43, "polarisation_of_plasmon_and_onset": "across c", "lowest_plasmon_eV": null, "interband_onset_eV": null, "reflectance_percent": {"450 nm": 73, "550 nm": 77, "633 nm": 78, "650 nm": 78}, "permittivity_at_633_nm": {"ε1": -25, "ε2": 26}, "interband_ε2": {"0.5 eV": 249, "0.75 eV": 115, "1 eV": 61, "1.25 eV": 44, "1.5 eV": 33, "2 eV": 25, "3 eV": 13, "5 eV": 4.4}, "plasmonic_quality_−ε1/ε2_at_633_nm": 0.98, "colour_CIELAB": {"L*": 90, "a*": -1, "b*": 3, "C*": 3}, "sunlight_absorbed_by_an_opaque_piece_percent": 19, "daylight_through_a_10_nm_film_percent": 14, "width_of_hyperbolic_range_eV": 0.0, "absorption_of_a_small_sphere_in_water_um2_per_um3": {"400 to 700 nm": 9.2, "700 to 1350 nm": 1.7}, "mean_interband_ε2_from_800_to_2500_nm": 85}, "structure": {"cell": {"a": 2.747, "c": 15.691}, "sites": [["Rh", "1a", 0, 0, 0], ["Rh", "2h", 0.5, 0.5, 0.3768], ["Pt", "1b", 0, 0, 0.5], ["Pt", "2g", 0, 0, 0.2541], ["Pt", "2h", 0.5, 0.5, 0.123]], "relaxed_in": "r²SCAN", "starting_structure": "a calculated one from the Alexandria database"}, "ground_state": {"method": "r²SCAN", "program": "dft", "energy_above_hull_meV_per_atom": 4, "magnetic_order": "ferrimagnetic", "kind_of_order_is_decided_in_this_method": false}, "notes_on_the_results": {"notes": ["The free electrons' plasma energy is 6.46 eV (6.9 across c and 5.4 along c). The plasmon is given for light polarised across c, where the crystal conducts best. That polarisation's ε₁ first rises through zero at 8.10 eV, but with an ε₂ of 3.2 that is too damped to count as a plasmon. With such a loss a zero counts only if its width is under a fifth of its energy, and this one's width is 7.47 eV. That polarisation has no plasmon up to 24 eV.", "For light polarised across c, the ε₂ of the transitions between bands is already over 1 at 0.3 eV, the lowest energy that is looked at, so no onset is given.", "The absorption of a small sphere of it in water has no strong, clear peak between 0.5 and 5 eV, but rises to 117 μm² per μm³ by 5 eV. The sphere's plasmon needs ε₁ near −3.5 and a small ε₂.", "From 7.61 eV to 8 eV, the highest that is looked at, ε₁ is negative for one polarisation and positive for another, and that is the widest of several such stretches. But to count as hyperbolic it has to be larger in size than ε₂ in both, and no such range is 0.05 eV wide. Within that stretch it comes nearest at 7.76 eV, where ε is −0.10 + 3.4i across c and 0.09 + 3.2i along c.", "The remaining notes are on the crystal's structure and ground state.", "The magnetic order is undecided, since the lowest states are too close to rank with confidence."]}, "run_times": {"this_property": ["r²SCAN single point with independent-particle optics (8 atoms, 784 k-points, 153 bands, k·p interpolation between the k-points, spin-polarised): 6.2 min on 4 vCPUs (Intel Xeon)."]}}